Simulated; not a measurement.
{"formula": "La3Ir4Ga7", "space_group": "C2/m", "property": "optical response and colour of a metal", "method": {"name": "r²SCAN", "program": "dft", "known_error": "In our tests on 21 metals, its reflectance near 633 nm missed the measured one by 4 percentage points in the median, but by 19 to 28 in copper, TiN and AuAl₂, and in an earlier test by 38 in VN."}, "notes": ["The spectrum is that of independent particles, without local fields or spin–orbit coupling. The free electrons' damping isn't calculated, but taken as 0.1 eV. The transitions between bands are smeared by 0.1 eV, and their lifetimes, which would smooth peaks and dips, are left out.", "A reflectance is a flat surface's at normal incidence, and the colour is that of its mirror reflection in daylight. They and ε are means over polarisations. The film is free-standing and has that mean ε, and the sunlight is AM1.5G. The sphere is far smaller than the wavelength, and a value for a range is a mean over photon energy.", "r²SCAN misplaces the f levels of La, so the transitions from or to them are unreliable.", "The lowest plasmon is taken as the first energy at which ε₁ rises through zero with an ε₂ under 2, or under 5 if that zero is sharp. The strongest peak of energy loss can lie far higher. Over 8 eV ε₁ often grazes zero, so the plasmon can be many eV wide, and another zero could have counted. Its energy hasn't been tested against measurement."], "values": {"unscreened_plasma_energy_of_free_electrons_eV": 3.25, "least_unscreened_plasma_energy_over_polarisations_eV": 2.25, "polarisation_of_plasmon_and_onset": "in the direction in which the crystal conducts best", "lowest_plasmon_eV": 14.36, "interband_onset_eV": null, "reflectance_percent": {"450 nm": 50, "550 nm": 55, "633 nm": 56, "650 nm": 56}, "permittivity_at_633_nm": {"ε1": -1.1, "ε2": 21}, "interband_ε2": {"0.5 eV": 84, "0.75 eV": 55, "1 eV": 38, "1.25 eV": 31, "1.5 eV": 28, "2 eV": 21, "3 eV": 13, "5 eV": 8.9}, "plasmonic_quality_−ε1/ε2_at_633_nm": 0.05, "colour_CIELAB": {"L*": 79, "a*": -1, "b*": 4, "C*": 4}, "sunlight_absorbed_by_an_opaque_piece_percent": 41, "daylight_through_a_10_nm_film_percent": 23, "width_of_hyperbolic_range_eV": 0.0, "absorption_of_a_small_sphere_in_water_um2_per_um3": {"400 to 700 nm": 16, "700 to 1350 nm": 4.9}, "mean_interband_ε2_from_800_to_2500_nm": 44}, "structure": {"cell": {"a": 16.186, "b": 4.302, "c": 9.334, "beta": 123.49}, "sites": [["La", "2a", 0, 0, 0], ["La", "4i", 0.3057, 0, 0.2855], ["Ir", "4i", 0.1108, 0, 0.8372], ["Ir", "4i", 0.3412, 0, 0.7116], ["Ga", "2c", 0, 0, 0.5], ["Ga", "4i", 0.1638, 0, 0.4321], ["Ga", "4i", 0.3309, 0, 0.9758], ["Ga", "4i", 0.4937, 0, 0.7045]], "relaxed_in": "r²SCAN", "starting_structure": "a calculated one from the Alexandria database"}, "ground_state": {"method": "r²SCAN", "program": "dft", "energy_above_hull_meV_per_atom": 94, "magnetic_order": "none"}, "notes_on_the_results": {"notes": ["The free electrons' plasma energy is 3.25 eV (4.4 along b, 2.7 nearly perpendicular to the bc plane and 2.2 at 6° from c). The plasmon is given for light polarised in the direction in which the crystal conducts best. That polarisation's ε₁ first rises through zero at 4.87 eV, but with an ε₂ of 8.1 that is too damped to count as a plasmon. The lowest zero that is sharp, or has little loss, is the plasmon at 14.36 eV.", "For light polarised in the direction in which the crystal conducts best, the ε₂ of the transitions between bands is already over 1 at 0.3 eV, the lowest energy that is looked at, so no onset is given. A clear window, in which it stays under 1 just above the plasmon, is looked for only where the plasmon lies under 5 eV.", "At 633 nm, by axis, ε is −4.1 + 19i along b, −1.2 + 24i at 17° from a and 2.0 + 21i at 17° from c. Depending on the polarisation, the reflectance runs from 51 to 59%, a contrast of 7 points by the unrounded values.", "The absorption of a small sphere of it in water has no strong, clear peak between 0.5 and 5 eV, but rises to 56 μm² per μm³ by 5 eV. The sphere's plasmon needs ε₁ near −3.5 and a small ε₂.", "From 0.3 eV, the lowest energy that is looked at, to 2.21 eV, ε₁ is negative for one polarisation and positive for another, and that is the widest of several such stretches. But to count as hyperbolic it has to be larger in size than ε₂ in both, and no such range is 0.05 eV wide. Within that stretch it comes nearest at 0.47 eV, where ε is −46 + 104i along b and 18 + 77i at 25° from c."]}, "run_times": {"this_property": ["r²SCAN single point with independent-particle optics (14 atoms, 240 k-points, 233 bands, k·p interpolation between the k-points): 86 s on 16 vCPUs (AMD EPYC)."]}}